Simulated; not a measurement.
{"series": "Permittivity and gap: perovskite SrTiO₃ with n times 2 Ga for Ti and 1 O vacancy, in the lowest arrangement found, stress-free", "what_changes": "the share", "about": "These values are gathered from the members' own records, and the series may have further members that aren't given here. A pair of members is compared in the methods that have both. The methods disagree on it if two put it in opposite orders, each by more than any stated margin, and it's otherwise too close to tell if one is within that margin. Signs are counted likewise. A percentage is null where the mean size is within the margin. Agreement between methods doesn't show that they're right.", "quantities": [{"quantity": "1000 over the mean static permittivity"}, {"quantity": "the permittivity between fields of ±1 MV/cm along the most polarisable axis", "methods_and_checks": [{"for": ["n = 0"], "about": "DFT in VASP at 0 K, in small ordered cells, from structures that the learned potential PET-MAD proposed. Each functional has its own relaxations. Of the checks against measurements that bear on such cells, r²SCAN+rVV10 passed none and missed 1, as the members' records say."}, {"for": ["n = 1 in 8 formula units, Sr₈Ti₆Ga₂O₂₃", "n = 1 in 4 formula units, Sr₄Ti₂Ga₂O₁₁"], "about": "DFT in VASP at 0 K, in small ordered cells, from structures that the learned potential PET-MAD proposed. Each functional has its own relaxations. Of the checks against measurements that bear on such cells, r²SCAN+rVV10 passed none and missed 1, as the members' records say. A doped cell is one arrangement in one shape of cell, either of which can decide the sign of a change."}], "members": [{"member": "n = 0", "note": "The field switches it in r²SCAN+rVV10 and PBEsol. Its own record lists a doubt.", "r²SCAN+rVV10": 239.0, "LDA": 195.0}, {"member": "n = 1 in 8 formula units, Sr₈Ti₆Ga₂O₂₃", "note": "As the cell repeats, its added Ga atoms form endless rows of sites under 4 Å apart. Its own record lists a doubt.", "r²SCAN+rVV10": 163.0, "LDA": 137.0}, {"member": "n = 1 in 4 formula units, Sr₄Ti₂Ga₂O₁₁", "note": "As the cell repeats, its added Ga atoms form endless rows of sites under 4 Å apart. Its own record lists a doubt.", "r²SCAN+rVV10": 71.6, "LDA": 62.2}], "agreement": {"margin": 5.8, "all methods": {"on_each_member's_sign": {"agree": 3, "disagree": 0}, "on_each_pair's_order": {"agree": 3, "disagree": 0}}, "LDA against r²SCAN+rVV10": {"on_each_member's_sign": {"agree": 3, "disagree": 0}, "on_each_pair's_order": {"agree": 3, "disagree": 0}, "mean_difference": -26.5, "mean_absolute_difference_as_percent_of_the_mean_size": 16.8, "mean_absolute_difference_in_changes_between_members_as_percent_of_their_mean_size": 20.7}}}, {"quantity": "the gap, in eV", "methods_and_checks": [{"for": ["n = 0"], "about": "DFT in VASP at 0 K, in small ordered cells, from structures that the learned potential PET-MAD proposed. Each functional has its own relaxations, but for the hybrids and any G₀W₀, which are on the r²SCAN+rVV10 structures. Of the checks against measurements that bear on such cells, HSE06 passed 1 and missed none, as the members' records say."}, {"for": ["n = 1 in 8 formula units, Sr₈Ti₆Ga₂O₂₃", "n = 1 in 4 formula units, Sr₄Ti₂Ga₂O₁₁"], "about": "DFT in VASP at 0 K, in small ordered cells, from structures that the learned potential PET-MAD proposed. Each functional has its own relaxations, but for the hybrids and any G₀W₀, which are on the r²SCAN+rVV10 structures. Of the checks against measurements that bear on such cells, HSE06 passed 1 and missed none, as the members' records say. A doped cell is one arrangement in one shape of cell, either of which can decide the sign of a change."}], "members": [{"member": "n = 0", "note": "Its own record lists a doubt.", "r²SCAN+rVV10": 2.38, "LDA": 1.98, "HSE06": 3.49, "dielectric-dependent hybrid": 3.42}, {"member": "n = 1 in 8 formula units, Sr₈Ti₆Ga₂O₂₃", "note": "As the cell repeats, its added Ga atoms form endless rows of sites under 4 Å apart. Its own record lists a doubt.", "r²SCAN+rVV10": 2.2, "LDA": 1.86, "HSE06": 3.34, "dielectric-dependent hybrid": 3.4}, {"member": "n = 1 in 4 formula units, Sr₄Ti₂Ga₂O₁₁", "note": "As the cell repeats, its added Ga atoms form endless rows of sites under 4 Å apart. Its own record lists a doubt.", "r²SCAN+rVV10": 3.3, "LDA": 2.95, "HSE06": 4.52, "dielectric-dependent hybrid": 4.88}], "agreement": {"margin": 0.02, "all methods": {"on_each_member's_sign": {"agree": 3, "disagree": 0}, "on_each_pair's_order": {"agree": 2, "disagree": 0, "too_close_to_tell": 1}}, "LDA against r²SCAN+rVV10": {"on_each_member's_sign": {"agree": 3, "disagree": 0}, "on_each_pair's_order": {"agree": 3, "disagree": 0}, "mean_difference": -0.363, "mean_absolute_difference_as_percent_of_the_mean_size": 13.8, "mean_absolute_difference_in_changes_between_members_as_percent_of_their_mean_size": 5.5}, "HSE06 against r²SCAN+rVV10": {"on_each_member's_sign": {"agree": 3, "disagree": 0}, "on_each_pair's_order": {"agree": 3, "disagree": 0}, "mean_difference": 1.16, "mean_absolute_difference_as_percent_of_the_mean_size": 44.0, "mean_absolute_difference_in_changes_between_members_as_percent_of_their_mean_size": 10.0}, "dielectric-dependent hybrid against r²SCAN+rVV10": {"on_each_member's_sign": {"agree": 3, "disagree": 0}, "on_each_pair's_order": {"agree": 2, "disagree": 0, "too_close_to_tell": 1}, "mean_difference": 1.27, "mean_absolute_difference_as_percent_of_the_mean_size": 48.5, "mean_absolute_difference_in_changes_between_members_as_percent_of_their_mean_size": 49.1}}}]}